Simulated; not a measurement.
{"formula": "C8H7ClO2S", "space_group": "P2_1/c", "property": "spin–orbit splittings at the band edges", "method": {"name": "r²SCAN with spin–orbit coupling", "program": "dft", "known_error": "In our tests on 11 semiconductors with no atom heavier than tellurium, r²SCAN's split-off energies were typically 5% under the measured ones (in Carrier and Wei, arXiv:cond-mat/0403409), while its gaps are usually too narrow, and its spin splittings have had only one test against measurement (Sakano et al., arXiv:1205.3005)."}, "notes": ["The bands, and so the gap, were made self-consistent with spin–orbit coupling, with no atom moved.", "The crystal has an inversion, which with time reversal keeps every level twofold, so no band's spins are split.", "Coordinates of k are in the reciprocal axes of the conventional cell.", "The remaining notes are on the crystal's structure and ground state.", "In a crystal of molecules, the gap in r²SCAN+rVV10 was typically 35 to 45% narrower than by G₀W₀ in our tests."], "values": {"r²SCAN_gap_without_the_coupling_eV": 3.18, "r²SCAN_gap_with_the_coupling_eV": 3.18, "valence_top_at": "near k = (0.5, 0.25, −1)", "conduction_bottom_at": "zone-boundary point k = (0.5, 0, −1)", "valence_spin_splitting_meV": 0, "valence_spin_splitting_coefficient_α_eV_Å": 0, "conduction_spin_splitting_meV": 0, "conduction_spin_splitting_coefficient_α_eV_Å": 0}, "structure": {"cell": {"a": 5.625, "b": 5.105, "c": 28.579, "beta": 101.73}, "sites": [["C", "4e", -0.0021, 0.0338, 0.3256], ["C", "4e", 0.0986, 0.6548, 0.8007], ["C", "4e", 0.1146, 0.7153, 0.4677], ["C", "4e", 0.131, 0.138, 0.3683], ["C", "4e", 0.2165, 0.5009, 0.4418], ["C", "4e", 0.3355, 0.7376, 0.8183], ["C", "4e", 0.3705, 0.0575, 0.3847], ["C", "4e", 0.4731, 0.6306, 0.8596], ["H", "4e", -0.0069, 0.7368, 0.7681], ["H", "4e", 0.1864, 0.5993, 0.1882], ["H", "4e", 0.2085, 0.5053, 0.0123], ["H", "4e", 0.3052, 0.1406, 0.9684], ["H", "4e", 0.3556, 0.5833, 0.4244], ["H", "4e", 0.3423, 0.1959, 0.6272], ["H", "4e", 0.4801, 0.1369, 0.4171], ["O", "4e", 0.1041, 0.2427, 0.5367], ["O", "4e", 0.2836, 0.649, 0.9958], ["S", "4e", 0.0265, 0.6429, 0.6014], ["Cl", "4e", 0.4594, 0.5204, 0.2877]], "relaxed_in": "r²SCAN+rVV10", "starting_structure": "a measured one from the Crystallography Open Database"}, "ground_state": {"method": "r²SCAN+rVV10", "program": "dft", "energy_above_hull_meV_per_atom": 198, "magnetic_order": "none"}, "notes_on_the_results": {"notes": ["Without the coupling, neither edge is a threefold level that lies clear of the other bands, so no split-off energy is given.", "The remaining notes are on the crystal's structure and ground state.", "Its volume ends 7% smaller than in the measured structure from which it began. The calculation leaves out thermal and zero-point expansion."]}, "run_times": {"this_property": ["r²SCAN single point, 2 runs (76 atoms): 5 s (18 k-points) and 14 s (50 k-points) on 16 vCPUs.", "r²SCAN single point with band energies, 2 runs (76 atoms, 18 k-points): 11 s (bands at 27 k-points) and 13 s (bands at 43 k-points) on 16 vCPUs (AMD EPYC).", "r²SCAN+SOC single point with band energies (76 atoms, 18 k-points, with a search for the band edges over many further k-points): 45 s on 16 vCPUs (Intel Xeon).", "Together these used 23 vCPU-minutes."]}}